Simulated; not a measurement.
{"step": "CH3CH2CHCH* → CH3CHCHCH* + H*", "face": "PtSi(011)", "about": "Part of a network of reactions for the thermal atomic layer deposition of PtSi on itself. The slab was cut from the crystal at rev-vdW-DF2's lattice (a = 5.657, b = 3.626, c = 5.967 Å), and is 8.2 Å thick, with its lowest 50% of atoms held and Si outermost. In rev-vdW-DF2 it had the lowest surface energy of 37 endings of 9 low-index faces that aren't polar, each in its smallest cell, at chemical potentials midway between those of the film's equilibria with its two neighbouring solids. In rev-vdW-DF2's tests of this slab with Cl, CO and an adatom, a finer k-mesh than the energies' moved an energy of adsorption by up to 0.02 eV (1.4%), and more held layers by 0.11 eV (9.7%), where the percentages are of those energies' mean size.", "method": "Plane-wave PAW DFT in our DFT code. rev-vdW-DF2 made the structures and vibrations, from starts that learned potentials proposed, and r²SCAN+rVV10, optB88-vdW and RPBE are single points on those structures. optB88-vdW is close kin to rev-vdW-DF2, so their agreement shows little, and RPBE has no dispersion, so it binds large fragments too weakly. A star marks what is adsorbed. Each fragment is alone in its cell on a clean face, where a film that grows is crowded and rough. Energies are electronic, with no zero-point energy unless they say so. The slab is Pt48Si48, with its lowest 48 atoms held, in a cell of 1.58 nm² by 27.5 Å, with a dipole correction. Its k-mesh is 2×2 shifted for structures and 2×2 shifted for energies, which are extrapolated from a Gaussian smearing of 0.2 eV. Each energy had a search for lower electronic states. rev-vdW-DF2's also tested for a magnet, and the other methods have spin only where it found one. Wavenumbers are with the slab held still, so by the reduced mass the stretch of a bond to one of its atoms is too low, by up to about half where that atom is much the lighter. Reactants and products are each at their lowest found, and apart, from runs that aren't among those timed here. Atoms count as bonded within 1.22 times the sum of their covalent radii plus 0.1 Å, and hollows of different stacking aren't told apart.", "search": "The learned potential PET-MAD began 18 scans and 40 guesses with the bonds half made, and refined the lowest, which it also tried at 24 other places. Another learned potential climbed from 32 copies of the lowest tops. DFT tried 4 of the lowest paths, and a lower one may exist. Moves between sites and conformers are taken to be faster than the step. One calculator jumped between all these structures, which is the likely cause of any warning on its trajectory's energy.", "known_errors": ["Against 15 barriers of small molecules on Ru, Rh, Ir and NiAl, derived from measurements (three are those of functionals that match molecular beams, one of them RPBE), the mean absolute error was 0.41 eV (46% of the mean size) in rev-vdW-DF2, 0.50 (55%) in r²SCAN+rVV10, 0.35 (39%) in optB88-vdW and 0.16 (18%) in RPBE. On average rev-vdW-DF2 put the 7 from the gas 0.56 eV (77%) too low, the 5 splittings on the surface 0.29 eV (31%) too low and the 3 recombinations 0.28 eV (22%) too high. In rev-vdW-DF2, 29 differences between them of over 0.2 eV (0.87 on average) were 58% off, and 86% had the right sign. So rev-vdW-DF2 missed our pass mark (0.2 eV and 25%, with differences under 50% off and 85% right in sign). RPBE met it. Trends between faces are barely tested. No measured case had a halogen, a precursor or a large ligand, or was on Mo or a silicide.", "A random 162 steps were searched again on PET-MAD alone, about three times as hard and from another seed. In rev-vdW-DF2 its top was over 0.1 eV lower (about 14% of a typical barrier) in 24, and that much higher in 11. Only 10 of the lower ones were converged saddles that lead to the products, and those were at most 0.5 eV lower.", "As a test of the program alone, VASP made r²SCAN+rVV10 single points on the same structures for 1099 steps of smaller fragments without spin. Its barriers differed from our DFT code's by a mean 0.004 eV (0.6% of their mean size), and by at most 0.03."], "outcome": "The top is a saddle that was converged on DFT's forces, with a negative curvature along its mode. DFT relaxations from its two sides gave the structures before and after it. Those could stop at 0.05 eV/Å, so either may be a shelf and no true minimum.", "top_above_the_reactants_eV": {"rev-vdW-DF2": 0.73, "r²SCAN+rVV10": 0.69, "optB88-vdW": 0.78, "RPBE": 0.89, "range": "0.20 eV, 26% of their mean size (0.09 eV without RPBE)"}, "reaction_energy_eV": {"rev-vdW-DF2": -0.66, "r²SCAN+rVV10": -0.91, "optB88-vdW": -0.62, "RPBE": -0.46, "range": "0.45 eV, 68% of their mean size (0.29 eV without RPBE)", "signs": "agree"}, "rates": {"about": "By transition-state theory, at kT/h over the highest in free energy of the top and the two sides, with no tunnelling, diffusion or count of equivalent paths. Where two fragments meet, a constant is per site, and is to be multiplied by both coverages. The adsorbate's atoms vibrate harmonically on a rigid slab, with imaginary modes and those under 50 cm⁻¹ raised to that, which understates the entropy of what is loosely bound.", "°C": [200, 300, 400], "forward": {"rev-vdW-DF2_zero_point_change_to_the_top_eV": -0.16, "rev-vdW-DF2_prefactor_over_the_top_at_300_°C_per_s": "1.4e+12", "log10_rate_constant_per_s": {"rev-vdW-DF2": [6.1, 7.2, 7.9], "r²SCAN+rVV10": [6.4, 7.5, 8.2], "optB88-vdW": [5.6, 6.7, 7.6], "RPBE": [4.4, 5.8, 6.7], "range": [2.0, 1.7, 1.5], "range_without_RPBE": [0.8, 0.8, 0.6]}}, "backward": {"rev-vdW-DF2_zero_point_change_to_the_top_eV": -0.06, "rev-vdW-DF2_prefactor_over_the_top_at_300_°C_per_s": "1.7e+13", "log10_rate_constant_per_s": {"rev-vdW-DF2": [-1.0, 1.5, 3.3], "r²SCAN+rVV10": [-3.2, -0.3, 1.7], "optB88-vdW": [-1.1, 1.5, 3.2], "RPBE": [-0.6, 1.9, 3.6], "range": [2.6, 2.2, 1.9], "range_without_RPBE": [2.2, 1.8, 1.6]}}}, "in_rev-vdW-DF2": {"apart": {"CH3CH2CHCH*": "C to 1 Si", "CH3CHCHCH*": "C to 1 Si (×2)", "H*": "H to 1 Si"}, "along_the_path": {"before": {"eV_against_the_top_on_the_structures_mesh": -0.67, "parting_C5–H7_Å": 1.11, "bonded": "C to 1 Si"}, "top": {"eV_against_the_top_on_the_structures_mesh": 0.0, "parting_C5–H7_Å": 1.68, "bonded": "C to 1 Si; H to 1 Si"}, "after": {"eV_against_the_top_on_the_structures_mesh": -0.27, "parting_C5–H7_Å": 3.06, "bonded": "C to 1 Si; H to 1 Si"}}, "at_the_top": {"bonds_to_the_slab_Å": {"C1–Si(s)": [1.83], "H7–Si(s)": [1.6]}, "own_bonds_Å": {"C1–C3": 1.39, "C3–C5": 1.41, "C5–C8": 1.5}, "bader_charge_e": -1.01, "bader_charges_e": {"C1": -0.78, "C3": 0.01, "C5": -0.04, "C8": 0.03}, "work_function_eV": {"clean": 5.07, "with_it": 4.57}, "largest_move_of_a_slab_atom_Å": 0.09, "wavenumbers_cm-1": "734i 50 100 119 157 173 290 304 389 543 600 697 825 879 912 966 1062 1076 1124 1235 1293 1338 1357 1415 1426 1444 1545 2923 2979 2991 3004 3021 3024", "structure_Å": "C1 0.00 0.00 1.77; H2 -0.10 -1.02 2.17; C3 0.44 0.97 2.66; H4 0.75 0.63 3.66; C5 0.59 2.34 2.40; H6 0.02 2.75 1.55; H7 1.98 2.35 1.47; C8 0.97 3.33 3.46; H9 1.43 4.23 3.03; H10 1.67 2.89 4.19; H11 0.07 3.66 4.00; Si(s) -0.18 0.06 -0.05; Si(s) 2.27 2.55 -0.09"}}, "run_times": ["a search for a fragment's poses with the learned potential PET-MAD (107 atoms): 851 s on 16 vCPUs (AMD EPYC).", "a search for a step's saddles with the learned potential PET-MAD (107 atoms): 1,462 s on 16 vCPUs (Intel Xeon).", "rev-vdW-DF2 search for a saddle and its ends in our DFT code, with the learned potential PET-MAD choosing the steps, 2 runs (107 atoms): 612 to 3,046 s each on 16 vCPUs (AMD EPYC, Intel Xeon).", "rev-vdW-DF2 relaxation of a slab in our DFT code (96 atoms): 43 s on 16 vCPUs (AMD EPYC).", "rev-vdW-DF2 single point on a slab in our DFT code, with a search for lower electronic states, 3 runs (96 to 107 atoms): 36 to 480 s each on 16 vCPUs (AMD EPYC, Intel Xeon).", "r²SCAN+rVV10 single point on a slab in our DFT code, with a search for lower electronic states, 2 runs (96 to 107 atoms): 139 to 162 s each on 16 vCPUs (AMD EPYC).", "optB88-vdW single point on a slab in our DFT code, with a search for lower electronic states, 2 runs (96 to 107 atoms): 39 to 74 s each on 16 vCPUs (AMD EPYC, Intel Xeon).", "RPBE single point on a slab in our DFT code, with a search for lower electronic states, 2 runs (96 to 107 atoms): 25 to 41 s each on 16 vCPUs (AMD EPYC).", "searches for saddles and their ends with a learned potential, and not DFT (107 atoms): 9 s on one shared H100.", "rev-vdW-DF2 force constants of an adsorbate by finite differences in our DFT code, 2 runs (107 atoms): 786 to 925 s each on 16 vCPUs (AMD EPYC, Intel Xeon)."]}